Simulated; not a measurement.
{"formula": "CePd2As2", "space_group": "I4/mmm", "property": "surface energy and work function", "of": {"face": "(0 0 1)", "termination": "half a plane of Ce, with As at 1.25 Å beneath it as cut"}, "method": {"name": "r²SCAN on a slab", "program": "dft", "known_error": "In our r²SCAN tests on four faces of Fe and Ni, work functions were 0.25 to 1.0 eV too low, and Fe's mean surface energy matched measurement; other magnets' are untested."}, "notes": ["The slab was started in the crystal's magnetic order, and no other was tried at the face.", "Its f electrons can settle in other orbitals than the crystal's, which isn't checked directly. In our tests that moved a metal's surface energy by about 0.1 J/m², and made an oxide's far too high.", "The surface stress is rough: in our test on one face of a metal, it went from 0.8 to 1.9 N/m with the mesh and the thickness.", "The moments are sizes, for each element's outermost atoms, however deep those lie. Each is within a sphere whose radius is about 0.4 of its atom's shortest bond, so a change in that bond at the face changes the value by that alone.", "The cut leaves half of one plane on each side, and a face that ends in a whole plane can have very different values.", "The cut breaks 21.9 Ce–As (3.27 Å), 21.9 Ce–Pd (3.39 Å) and 5.5 As–As (2.50 Å) bonds per nm², for the two new faces together.", "The slab is bare and stoichiometric. A learned potential (PET-OMat) chose its cut and starting positions, from which r²SCAN relaxed it. A reconstruction may have been missed, and no other thickness was tried.", "The remaining notes are on the crystal's structure and ground state.", "A real form can lie above another if it is made at high pressure or temperature. DFT can also misrank two forms, as r²SCAN puts rutile above anatase, and hcp Co above bcc.", "r²SCAN leaves the 4f electron of trivalent Ce at the Fermi level, which can make an insulator a metal. A partly filled 4f shell has several states in r²SCAN, and a calculation can end in one that is up to 0.1 eV per atom above the lowest.", "r²SCAN can give a metal moments that are too large, or that the real one lacks, and can choose the wrong order."], "caution": "Some of these results are doubtful; see the notes after them.", "values": {"surface_energy_J_per_m2": 1.06, "work_function_eV": 2.45, "tensile_surface_stress_averaged_over_directions_N_per_m": 1.4, "outer_atoms_move_out_from_slab_middle_A": {"Ce": -0.45}, "moment_within_spheres_of_topmost_atoms_μB": {"Ce": 1.05}, "their_moment_within_spheres_in_the_crystal_μB": {"Ce": 0.94}}, "structure": {"cell": {"a": 4.273, "c": 10.521}, "sites": [["Ce", "2a", 0, 0, 0], ["Pd", "4d", 0, 0.5, 0.25], ["As", "4e", 0, 0, 0.3812]], "relaxed_in": "r²SCAN", "starting_structure": "a calculated one from the Materials Project", "slab": {"atoms": 20, "thickness_A": 10.5, "surface_cell": {"a": 6.04, "b": 6.04, "gamma": 90.0}}}, "ground_state": {"method": "r²SCAN", "program": "dft", "energy_above_hull_meV_per_atom": 28, "magnetic_order": "ferromagnetic", "kind_of_order_is_decided_in_this_method": false}, "notes_on_the_results": {"notes": ["Those differ slightly, which adds to the error of any difference between the runs, and can by itself fail a check.", "Another cut of this face gives 0.88 J/m².", "The remaining notes are on the crystal's structure and ground state.", "Another structure of this formula, one built by analogy with a form of CeNi₂As₂, in space group P4/nmm, lies 24 meV per atom below the crystal.", "The magnetic order is undecided, since the lowest states are too close to rank with confidence.", "The magnetic order is in doubt, since the runs that ranked the orders may have filled the orbitals differently."]}, "run_times": {"this_property": ["The learned potential PET-OMat, first guess at the structure, which DFT may not use (5 atoms): 7 s on 4 vCPUs (AMD EPYC).", "The learned potential PET-OMat, screening and relaxations of candidate slabs, 3 runs (at most 96 atoms): from 30 s (1 face) to 3.4 min (13 faces) on 16 vCPUs (AMD EPYC), summing to 4.9 min.", "r²SCAN relaxation in a fixed cell, 2 runs (20 atoms, spin-polarised, cell with vacuum): 99 s (36 k-points, 5 steps) and 4.3 min (45 k-points, 6 steps) on 16 vCPUs (Intel Xeon).", "r²SCAN single point, 3 runs (spin-polarised): from 89 s (20 atoms, 81 k-points, cell with vacuum) to 6.5 min (5 atoms, 2,184 k-points) on 16 vCPUs (Intel Xeon), summing to 11 min.", "r²SCAN relaxation in a fixed cell, 3 runs (spin-polarised, cell with vacuum): from 7.3 min (20 atoms, 36 k-points, 5 steps) to 32 min (15 atoms, 81 k-points, 6 steps) on 16 vCPUs (Intel Xeon), summing to 56 min.", "r²SCAN single point (20 atoms, 81 k-points, spin-polarised, cell with vacuum): 3.2 min on 16 vCPUs (Intel Xeon).", "r²SCAN single point, 4 runs (spin-polarised): from 14 min (15 atoms, 169 k-points, cell with vacuum) to 23 min (10 atoms, 1,053 k-points) on 32 vCPUs (Intel Xeon), summing to 69 min.", "r²SCAN single point, with its SCF unconverged, 3 runs (spin-polarised): from 8.8 min (5 atoms, 2,873 k-points) to 13 min (15 atoms, 169 k-points, cell with vacuum) on 16 vCPUs (Intel Xeon), summing to 32 min.", "Together these used 67 vCPU-hours.", "These runs were for 5 cuts of its faces together."]}}